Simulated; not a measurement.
{"formula": "LiSrNiF6", "space_group": "P-31c", "property": "phonon spectrum", "method": {"name": "harmonic phonons by finite displacements in r²SCAN+U", "program": "The DFT code for the forces and phonopy 4.13 for the interpolation, with our own scripts for the force constants and sums", "known_error": "In our tests of r²SCAN on magnetic insulators, mostly with a U, the highest optical frequency at Γ, without any longitudinal shift, was typically 1% from the measured one and at worst 35% (17 crystals), and the entropy, which lacks the spins' part, up to 22% too low (4)."}, "notes": ["The force constants are from frozen waves at 4 distinct wavevectors, on a superlattice that is at least 10 Å across.", "The LO–TO splitting is from Born charges and ε∞ found by perturbation theory with PBEsol+U, on the crystal as relaxed in PBEsol+U, with a U of 6.2 eV on Ni, so the longitudinal modes and the highest frequency are less sure than the rest.", "The sums over the modes are given whether or not the crystal survives to each temperature, and leave out anharmonicity, thermal expansion and the spins' part.", "An instability between the calculated wavevectors could be missed, as could a weak one to a uniform strain.", "The Debye temperature is that of a Debye spectrum with the same mean frequency, and can lie far from the usual one, which rests on the sound waves.", "The dispersion's lines are in the reciprocal axes of the conventional cell, and run from Γ up to the wave that doubles the primitive cell. A point with * is interpolated, which is least sure for the lowest branches, and can make a real mode imaginary. At ζ = 0 the longitudinal modes have their shift for that direction.", "The remaining notes are on the crystal's structure and ground state.", "In our tests on five chlorides and bromides, the gap in r²SCAN with a U was up to 1.5 eV too narrow. We have tested no fluoride, whose gap may be several eV too narrow.", "r²SCAN+U can choose the wrong magnetic order, or give one to a crystal that really has none."], "caution": "Some of these results are doubtful; see the notes after them.", "values": {"has_imaginary_modes": null, "highest_frequency_cm-1": 579, "optical_frequencies_at_gamma_cm-1": [74, 74, 87, 88, 88, 97, 113, 113, 124, 124, 127, 127, 166, 200, 200, 209, 209, 216, 219, 224, 229, 234, 249, 253, 253, 261, 261, 312, 312, 313, 313, 320, 328, 335, 348, 352, 352, 353, 353, 388, 388, 396, 396, 481, 481, 485, 490, 490, 530, 534, 577], "frequencies_at_zone_boundary_cm-1": {"M": [17, 45, 45, 72, 86, 86, 89, 99, 116, 116, 127, 129, 129, 152, 157, 169, 175, 185, 191, 207, 212, 212, 221, 231, 252, 254, 254, 260, 271, 274, 286, 287, 292, 295, 318, 319, 342, 350, 367, 368, 369, 374, 402, 418, 421, 433, 477, 478, 500, 506, 513, 533, 539, 557], "L": [47, 47, 69, 69, 82, 82, 95, 95, 108, 108, 118, 118, 145, 145, 165, 165, 181, 181, 198, 198, 215, 215, 224, 224, 254, 254, 257, 257, 274, 274, 286, 286, 294, 294, 318, 318, 346, 346, 367, 367, 371, 371, 405, 405, 434, 434, 473, 473, 500, 500, 533, 533, 542, 542], "A": [49, 49, 49, 49, 72, 72, 100, 100, 100, 100, 127, 127, 127, 127, 133, 133, 205, 205, 205, 205, 221, 221, 225, 225, 257, 257, 257, 257, 262, 262, 313, 313, 313, 313, 328, 328, 343, 343, 352, 352, 352, 352, 392, 392, 392, 392, 486, 486, 486, 486, 532, 532, 579, 579]}, "dispersion_cm-1": {"(ζ, 0, 0)": {"ζ = 0": [0, 0, 0, 74, 74, 87, 88, 95, 97, 113, 113, 124, 127, 127, 141, 166, 200, 200, 209, 213, 216, 219, 224, 229, 234, 249, 253, 261, 261, 261, 312, 313, 313, 320, 322, 328, 335, 348, 352, 353, 353, 353, 388, 396, 396, 430, 481, 485, 490, 490, 530, 534, 563, 577], "ζ = 1/4*": [25, 57, 64, 73, 84, 84, 86, 89, 105, 107, 114, 121, 124, 144, 146, 156, 189, 195, 197, 205, 219, 225, 231, 232, 238, 240, 259, 263, 267, 273, 294, 295, 306, 308, 323, 325, 336, 339, 360, 361, 362, 371, 398, 405, 408, 431, 476, 492, 495, 501, 533, 536, 538, 561], "ζ = 1/2": [17, 45, 45, 72, 86, 86, 89, 99, 116, 116, 127, 129, 129, 152, 157, 169, 175, 185, 191, 207, 212, 212, 221, 231, 252, 254, 254, 260, 271, 274, 286, 287, 292, 295, 318, 319, 342, 350, 367, 368, 369, 374, 402, 418, 421, 433, 477, 478, 500, 506, 513, 533, 539, 557]}, "(ζ, ζ, 0)": {"ζ = 0": [0, 0, 0, 74, 74, 87, 88, 95, 97, 113, 113, 124, 127, 127, 141, 166, 200, 200, 209, 213, 216, 219, 224, 229, 234, 249, 253, 261, 261, 261, 312, 313, 313, 320, 322, 328, 335, 348, 352, 353, 353, 353, 388, 396, 396, 430, 481, 485, 490, 490, 530, 534, 563, 577], "ζ = 1/3*": [63, 63, 71, 71, 85, 86, 86, 95, 99, 100, 100, 124, 143, 150, 158, 158, 194, 194, 202, 202, 212, 218, 220, 220, 250, 251, 268, 268, 268, 268, 283, 283, 293, 293, 309, 320, 348, 358, 368, 368, 379, 379, 403, 403, 409, 440, 469, 469, 511, 511, 514, 538, 538, 548], "ζ = 1/2": [17, 45, 45, 72, 86, 86, 89, 99, 116, 116, 127, 129, 129, 152, 157, 169, 175, 185, 191, 207, 212, 212, 221, 231, 252, 254, 254, 260, 271, 274, 286, 287, 292, 295, 318, 319, 342, 350, 367, 368, 369, 374, 402, 418, 421, 433, 477, 478, 500, 506, 513, 533, 539, 557]}, "(0, 0, ζ)": {"ζ = 0": [0, 0, 0, 74, 74, 88, 88, 97, 113, 113, 113, 124, 124, 127, 127, 166, 200, 200, 209, 209, 216, 219, 225, 229, 234, 253, 253, 261, 261, 283, 312, 312, 313, 313, 326, 328, 335, 348, 352, 352, 353, 353, 388, 388, 396, 396, 481, 481, 490, 490, 530, 534, 574, 577], "ζ = 1/4*": [26, 26, 40, 66, 66, 91, 92, 92, 108, 108, 118, 125, 125, 128, 128, 154, 202, 202, 208, 208, 218, 221, 224, 228, 244, 254, 254, 260, 260, 277, 312, 312, 313, 313, 327, 328, 338, 347, 352, 352, 353, 353, 389, 389, 394, 394, 482, 482, 489, 489, 531, 533, 576, 579], "ζ = 1/2": [49, 49, 49, 49, 72, 72, 100, 100, 100, 100, 127, 127, 127, 127, 133, 133, 205, 205, 205, 205, 221, 221, 225, 225, 257, 257, 257, 257, 262, 262, 313, 313, 313, 313, 328, 328, 343, 343, 352, 352, 352, 352, 392, 392, 392, 392, 486, 486, 486, 486, 532, 532, 579, 579]}}, "density_of_states": {"bin_width_cm-1": 40, "percent_of_modes": [1, 8, 11, 8, 6, 10, 11, 9, 7, 7, 6, 2, 6, 6, 0]}, "mean_frequency_cm-1": 270, "mean_frequency_by_element_cm-1": {"Li": 346, "Sr": 133, "Ni": 291, "F": 277}, "debye_temperature_of_the_mean_frequency_K": 518, "widest_gap_cm-1": 18, "branch_groups": [{"branches": 42, "range_cm-1": [0, 380], "kinetic_energy_percent": {"F": 66, "Sr": 14, "Li": 10}}, {"branches": 4, "range_cm-1": [388, 449], "kinetic_energy_percent": {"F": 65, "Li": 33}}, {"branches": 8, "range_cm-1": [467, 579], "kinetic_energy_percent": {"F": 70, "Ni": 24}}], "zero_point_energy_meV_per_atom": 50.2, "vibrational_free_energy_meV_per_atom": {"50 K": 50, "100 K": 47, "200 K": 35, "298 K": 13, "600 K": -93, "1000 K": -290}, "vibrational_entropy_J_per_K_mol_atoms": {"50 K": 2.4, "100 K": 7.3, "200 K": 17.2, "298 K": 25.0, "600 K": 40.9, "1000 K": 53.3}, "isochoric_heat_capacity_J_per_K_mol_atoms": {"50 K": 4.4, "100 K": 10.4, "200 K": 18.0, "298 K": 21.2, "600 K": 23.9, "1000 K": 24.5}, "isochoric_specific_heat_at_298_K_J_per_g_K": 0.713, "mean_on_site_force_constant_N_per_m": {"Li": 52, "Sr": 120, "Ni": 394, "F": 108}, "rms_displacement_along_one_axis_at_298_K_Å": null, "rms_displacement_along_one_axis_at_0_K_Å": null, "rms_displacement_by_axis_at_298_K_Å": null}, "structure": {"cell": {"a": 5.15, "c": 10.383}, "sites": [["Li", "2c", "1/3", "2/3", 0.25], ["Sr", "2b", 0, 0, 0], ["Ni", "2d", "2/3", "1/3", 0.25], ["F", "12i", 0.0171, 0.3755, 0.6466]], "relaxed_in": "r²SCAN+U (U = 2.4 eV on Ni)", "starting_structure": "a calculated one from the Materials Project"}, "ground_state": {"method": "r²SCAN+U", "program": "dft", "energy_above_hull_meV_per_atom": 27, "magnetic_order": "antiferromagnetic", "kind_of_order_is_decided_in_this_method": false}, "notes_on_the_results": {"notes": ["The optical frequencies at Γ are without the shift of the longitudinal modes, which takes none above the highest.", "The zone's boundary is listed only where a wave doubles the cell. The softest mode there has 44% of its kinetic energy on F, 44% on Sr and 10% on Ni, and moves the atoms mostly perpendicular to c. F moves furthest.", "A mode at Γ or on the zone's boundary is too soft, beside the calculation's noise, to be sure of its frequency or that it's real, so the displacements are unsettled and may be far off, and the sums at 50 to 200 K are less sure than the rest.", "The forces are those of its calculated antiferromagnetic order at 0 K.", "The remaining notes are on the crystal's structure and ground state.", "Another structure of this formula, one from the Materials Project in space group Cc, which starts out like the crystal and relaxes to a lower minimum that is 2% smaller in volume, lies 12 meV per atom below the crystal.", "The magnetic order is undecided, since the lowest states are too close to rank with confidence.", "The gap depends on the order: in r²SCAN+U and on the same k-points, another state, with a net moment of 3.0 μB per formula unit, has a gap that is 0.07 eV narrower."]}, "run_times": {"this_property": ["r²SCAN+U single point (18 atoms, 144 k-points, spin-polarised): 49 s on 4 vCPUs (AMD EPYC).", "r²SCAN+U single point, 47 runs (spin-polarised): from 36 s (18 atoms, 144 k-points) to 1.8 min (36 atoms, 72 k-points) on 16 vCPUs (AMD EPYC), summing to 61 min.", "PBEsol+U single point, 4 runs (18 atoms, spin-polarised): from 8 s (32 k-points, light settings) to 29 s (196 k-points) on 4 vCPUs (AMD EPYC), summing to 63 s.", "PBEsol+U search for the lowest filling of the orbitals, 2 runs (18 atoms, 12 k-points, spin-polarised, light settings): 6 s to 3.8 min each on 4 vCPUs (AMD EPYC).", "PBEsol+U relaxation (18 atoms, 48 k-points, spin-polarised, 5 steps): 20 s on 4 vCPUs (AMD EPYC).", "PBEsol+U single point with band energies, 3 runs (18 atoms, 196 k-points, spin-polarised): from 15 s (bands at 21 k-points) to 18 s (bands at 36 k-points) on 16 vCPUs (AMD EPYC), summing to 49 s.", "PBEsol+U DFPT permittivity and Born charges with their ground state (18 atoms, 75 k-points, 144-point k-mesh for the field's response in a reduced basis, spin-polarised): 3.2 min on 16 vCPUs (AMD EPYC).", "phonopy, phonon spectrum and thermal properties from given force constants (18 atoms): 6 s on 4 vCPUs (AMD EPYC).", "phonopy, phonon density of states from given force constants (18 atoms): 3 s on 4 vCPUs (AMD EPYC).", "phonopy, phonon dispersion from given force constants (18 atoms): 2 s on 4 vCPUs (AMD EPYC).", "Together these used 18 vCPU-hours."]}}